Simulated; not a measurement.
{"formula": "CdPuO4(OH)2", "space_group": "P1", "property": "spin–orbit splittings at the band edges", "method": {"name": "r²SCAN with spin–orbit coupling", "program": "dft", "known_error": "In our tests on 11 semiconductors with no atom heavier than tellurium, r²SCAN's split-off energies were typically 5% under the measured ones (in Carrier and Wei, arXiv:cond-mat/0403409), while its gaps are usually too narrow, and its spin splittings have had only one test against measurement (Sakano et al., arXiv:1205.3005)."}, "notes": ["The bands, and so the gap, were made self-consistent with spin–orbit coupling, with no atom moved.", "Coordinates of k are in the reciprocal axes of the conventional cell.", "The remaining notes are on the crystal's structure and ground state.", "Where empty 5f levels set the gap, that in r²SCAN can be far narrower than a hybrid functional's, and we haven't tested it against measurement.", "With spin–orbit coupling a gap in r²SCAN is usually too narrow, so it needn't be nearer the real one than the gap without."], "caution": "Some of these results are doubtful; see the notes after them.", "structure": {"cell": {"a": 5.273, "b": 5.405, "c": 5.847, "alpha": 62.08, "beta": 89.26, "gamma": 62.31}, "sites": [["Cd", "1a", 0, 0, 0], ["Pu", "1a", 0.4917, 0.9973, 0.4938], ["O", "1a", 0.0699, 0.513, 0.2076], ["O", "1a", 0.2478, 0.8932, 0.6912], ["O", "1a", 0.4339, 0.8369, 0.2957], ["O", "1a", 0.5874, 0.1103, 0.7129], ["O", "1a", 0.6955, 0.15, 0.2679], ["O", "1a", 0.9042, 0.492, 0.7715], ["H", "1a", 0.8962, 0.5275, 0.2715], ["H", "1a", 0.988, 0.51, 0.9077]], "relaxed_in": "r²SCAN", "starting_structure": "a calculated one from the Alexandria database"}, "values": {"r²SCAN_gap_without_the_coupling_eV": 0.76, "r²SCAN_gap_with_the_coupling_eV": 0.58, "valence_top_at": "near k = (0.39, 0.36, −0.09)", "conduction_bottom_at": "near k = (0.33, 0.37, 0.58)", "valence_spin_splitting_meV": 69, "valence_spin_splitting_coefficient_α_eV_Å": 0.21, "conduction_spin_splitting_meV": 37}, "ground_state": {"method": "r²SCAN", "program": "dft", "energy_above_hull_meV_per_atom": 149, "magnetic_order": "none"}, "notes_on_the_results": {"notes": ["r²SCAN's gap with the coupling, 0.58 eV, is well under HSE06's with spin–orbit coupling, 2.15, which can make the spin splittings many times too large.", "Without the coupling, neither edge is a threefold level that lies clear of the other bands, so no split-off energy is given.", "Spins at the valence edge: the band's two branches lie 69 meV apart. The edge lies 0.180 Å⁻¹ from the zone-boundary point k = (0.5, 0.5, 0), where time reversal makes them meet, and 19 meV higher than the band there. Near that point they part by 2αk, with a linear coefficient α of 0.21 eV Å roughly along [2 3 1], 0.11 roughly along [1 0 −1], and next to nothing at right angles to both. The spins keep mostly to one axis, roughly along [2 −3 2]. Their component along it makes up 96% of their squared length, with each direction of k weighted by its splitting squared. But the spin–orbit field that splits the branches keeps less to one axis than the spins do, since they follow it more fully along some axes than along others. The field's share, which is the largest α² over the sum of α² along α's three principal axes, is 77%, and counts as the overall share. Rashba's pattern makes up 50% of the spins' squared length, with the same weights.", "Spins at the conduction edge: the band's two branches lie 37 meV apart, with their spins roughly along [1 1 3]. The edge is a valley away from the k-points at which time reversal makes them meet, so it has no linear coefficient. Of such points the band comes nearest to the edge at the zone-boundary point k = (0.5, 0.5, 0.5), 15 meV higher, near which its branches part by 2αk, with α of 0.13 eV Å roughly across [1 −3 2] and next to nothing along it."]}, "run_times": {"this_property": ["r²SCAN+SOC single point with band energies (10 atoms, 5×5×5 k-mesh, with a search for the band edges over many further k-points): 72 s on 16 vCPUs (AMD EPYC)."]}}